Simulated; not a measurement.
{"material": "amorphous Ti₅₂Si₃₀La₁₈ oxide", "nominal_atomic_percent": {"La": 6.19, "O": 65.64, "Si": 10.31, "Ti": 17.87}, "how_its_cells_were_made": "The learned potential PET-MAD-S 1.6 cooled 6 melts of about 98 atoms (starting temperature 3700 to 4000 K) at 81 to 89 K/ps, with its pressure corrected to DFT's, to 45% of their starting temperature, and then to 300 K in a few ps. VASP, in r²SCAN+rVV10 without spin, then relaxed each glass's atoms and volume at 0 K. Springs kept the hot anions from pairing. So fast a quench leaves more disorder than a real glass has, and the composition may really crystallise or unmix.", "cell": "Number 2 of 6. One cell's values scatter about the glass's.", "atoms_in_the_cell": {"La": 6, "O": 67, "Si": 11, "Ti": 18}, "structure": {"method": "A learned potential's quench, last relaxed in r²SCAN+rVV10 by our DFT code.", "cubic_cell_side_angstrom": 10.914, "positions_angstrom": {"La": [[5.46, 1.75, 2.89], [2.82, 5.11, 9.48], [5.15, 0.65, 9.6], [7.26, 8.53, 4.28], [7.87, 1.56, 6.33], [8.89, 8.86, 0.59]], "O": [[7.71, 7.35, 2.16], [2.55, 2.48, 2.58], [10.6, 6.16, 2.48], [10.28, 3.21, 5.95], [1.7, 7.16, 10.76], [4.59, 3.61, 9.46], [4.09, 7.07, 9.7], [2.36, 4.4, 4.63], [9.46, 2.08, 0.38], [4.73, 8.6, 7.7], [4.78, 9.24, 10.5], [1.22, 0.59, 1.29], [2.04, 5.1, 1.93], [10.16, 8.07, 7.47], [7.02, 3.88, 7.6], [1.65, 4.04, 7.24], [9.18, 0.21, 7.95], [6.88, 2.35, 10.14], [6.21, 6.8, 6.03], [5.26, 6.1, 1.24], [6.03, 5.9, 8.7], [7.54, 7.6, 8.08], [7.06, 0.24, 4.2], [8.82, 9.85, 2.64], [4.08, 3.45, 6.53], [4.18, 1.47, 5.0], [7.67, 1.68, 2.01], [4.24, 4.2, 2.97], [0.56, 5.88, 8.71], [9.66, 1.45, 4.3], [5.44, 8.47, 2.24], [1.55, 10.05, 3.38], [3.93, 10.8, 3.02], [6.8, 7.68, 10.81], [5.77, 1.46, 7.23], [1.92, 8.35, 8.46], [2.95, 10.36, 9.35], [6.22, 3.69, 1.54], [0.28, 8.8, 1.45], [7.48, 9.87, 6.38], [0.12, 3.57, 3.28], [0.76, 10.57, 7.43], [4.03, 8.0, 4.91], [3.35, 5.87, 6.78], [10.4, 3.62, 9.0], [6.97, 9.77, 9.15], [1.3, 1.69, 4.81], [3.81, 1.18, 0.66], [6.97, 2.95, 4.55], [0.33, 1.07, 9.51], [2.23, 7.54, 2.94], [7.94, 4.64, 10.46], [6.01, 0.02, 1.12], [10.82, 5.9, 6.02], [8.71, 4.24, 2.48], [9.28, 7.91, 5.01], [3.31, 1.02, 7.5], [2.77, 10.16, 5.61], [6.31, 5.54, 3.54], [8.21, 5.25, 5.6], [9.85, 7.0, 10.35], [9.09, 5.46, 8.05], [10.54, 4.43, 0.58], [10.35, 9.48, 9.57], [1.81, 2.87, 0.04], [2.72, 9.39, 0.97], [1.04, 8.07, 5.52]], "Si": [[6.3, 7.36, 1.4], [5.51, 4.91, 2.29], [10.85, 2.52, 4.58], [2.84, 4.44, 6.2], [10.48, 7.5, 5.94], [1.38, 9.93, 1.75], [10.61, 10.81, 8.64], [2.62, 4.09, 3.04], [4.35, 1.86, 6.58], [2.38, 1.76, 1.07], [10.27, 4.6, 2.2]], "Ti": [[2.33, 8.57, 4.44], [5.89, 7.94, 9.18], [7.69, 4.49, 4.1], [3.03, 8.54, 10.1], [8.2, 9.34, 7.85], [7.84, 2.94, 0.63], [7.39, 5.79, 7.23], [10.74, 4.57, 7.2], [2.67, 0.53, 4.34], [1.19, 6.86, 1.68], [0.28, 7.65, 9.04], [9.57, 5.25, 9.87], [4.62, 9.94, 1.45], [4.55, 7.28, 6.46], [6.3, 4.08, 9.24], [8.47, 0.58, 3.16], [0.0, 2.59, 10.4], [2.48, 10.2, 7.61]]}}, "density": {"method": "The volume that VASP's r²SCAN+rVV10 gave after the learned potential's quench.", "known_error": "It was 4% from the measured density (root mean square) in 45 oxide glasses and dense films.", "g_per_cm3": 3.93}, "thermal_conductivity": {"method": "Calculated by the harmonic theory of Allen and Feldman, in r²SCAN+rVV10 without spin, by our plane-wave PAW DFT code. That relaxed the cell's atoms again at its volume, to 0.003 eV/Å, and found its force constants by perturbation theory, at 500 eV and Γ. They were interpolated to 4×4×4 wavevectors, with the long-ranged forces of the Born charges. A mode's diffusivity sums its couplings to the others by the heat flux, and we gave that sum's delta function a Gaussian's standard deviation of 1.2 meV, which is four spacings of the lower half of the modes. The modes have Bose–Einstein statistics, and the structure is frozen at every temperature. Anharmonicity, the long free paths of sound waves, any electrons' heat and a film's interfaces are left out.", "known_error": "It usually reads low, and it failed its check on films. For about 55 bulk oxide glasses at room temperature, it gave a median 0.8 of the measured value, and 0.65 to 1.1 for eight in ten. About a quarter of those were measured as diffusivities, which we multiplied by our own heat capacities. For 19 oxide and nitride films the median was 0.8 too, but that range was 0.5 to 1.6, and it predicted the changes between one laboratory's films no better than assuming none. In–Zn and In–Ga–Zn oxides read 0.45 to 0.75, and no oxide of Hf or Zr could be checked. Other temperatures are nearly unchecked, and the cold values can be much lower still, as Si₃N₄'s was at 100 K.", "cautions": ["Some of these results are doubtful; see the notes after them."], "at_300_k_w_per_m_k": 0.879, "along_x_y_and_z_at_300_k_w_per_m_k": [0.886, 0.908, 0.842], "by_temperature_w_per_m_k": {"100 K": 0.419, "150 K": 0.595, "200 K": 0.721, "250 K": 0.812, "300 K": 0.879, "400 K": 0.966, "500 K": 1.02, "600 K": 1.05}, "notes_on_the_results": {"cautions": ["In this cell, some interpolated modes away from Γ are imaginary, and are left out."]}}, "dielectric_response": {"method": "Perturbation theory in r²SCAN+rVV10 by our DFT code, on a shifted 2×2×2 mesh, with the ions' part from the harmonic modes at Γ. One soft mode can dominate that part in a cell.", "known_error": "These weren't themselves checked against measurements. In 356 oxide cells both constants were a median 2% above those of a method in VASP, whose static constant erred by about 25% against measured oxides. That one was 1.6 to 1.8 times too high for five of nine films with much La or Zr, and only 0.4 to 0.6 of the four highest measured constants, those of Nb₂O₅, SrTa₂O₆, LaLuO₃ and a bismuth borate.", "electronic_dielectric_constant": 4.01, "static_dielectric_constant": 17.0, "mean_born_charges_e": {"La": 4.32, "O": -2.25, "Si": 3.74, "Ti": 4.65}}, "run_times": ["r²SCAN+rVV10 relaxation, perturbation theory with a field and Allen–Feldman sums in our DFT code (102 atoms): 537 s on 16 vCPUs (AMD EPYC)."]}